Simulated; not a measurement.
{"formula": "Sc4GaSe2S", "space_group": "P2/m", "property": "Bader charges", "method": {"name": "r²SCAN, with Bader's analysis of the density", "program": "our DFT code", "known_error": "In our tests on over 100 crystals, our DFT code's and VASP's mean charges of an element differed by 0.01 e in the median, and by about 0.3 e at most, in perchlorates, where our DFT code's match a calculation with all the electrons."}, "notes": ["A Bader charge is not an oxidation state: in a salt it's usually smaller, and in an alloy it also counts how the atoms share the space.", "Our own script averages the atoms' charges, and gives any maximum of the density on a bond between two like atoms of a non-metal or metalloid to those atoms.", "Electrons between the atoms, as in an electride, count as an atom's unless the density has a maximum there."], "structure": {"cell": {"a": 6.659, "b": 3.785, "c": 6.704, "beta": 109}, "sites": [["Sc", "2m", 0.2527, 0, 0.7684], ["Sc", "2n", 0.2459, 0.5, 0.2392], ["Ga", "1a", 0, 0, 0], ["Se", "1f", 0, 0.5, 0.5], ["Se", "1g", 0.5, 0, 0.5], ["S", "1e", 0.5, 0.5, 0]], "relaxed_in": "r²SCAN", "starting_structure": "a calculated one from the Alexandria database"}, "values": {"mean_charges_e": {"Sc": 1.59, "Ga": -1.88, "Se": -1.46, "S": -1.58}, "mean_basin_volumes_Å3": {"Sc": 11.5, "Ga": 29.1, "Se": 29.3, "S": 26.2}}, "ground_state": {"method": "r²SCAN", "program": "our DFT code", "energy_above_hull_meV_per_atom": 50, "magnetic_order": "none"}, "run_times": {"this_property": ["Our DFT code, r²SCAN single point with Bader charges (8 atoms, 560 k-points): 14 s on 16 vCPUs (AMD EPYC)."]}}